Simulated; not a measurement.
{"reaction": "ZrCp2Cl2 → ZrCp2Cl + Cl", "what": "Loss of Cl from dichlorobis(cyclopentadienyl)zirconium as a radical, in the gas", "ligands": {"Cp": "cyclopentadienyl"}, "about": "Each species is calculated as one uncharged molecule in vacuum, in its lowest form found, whatever its form in a real solid, liquid or vapour. Molecules are chosen to fill series, and some have never been made.", "series": ["Loss of Cl from MCp2Cl2 as a radical, in the gas", "Loss of X from ZrCp2X2 as a radical, in the gas", "Loss of Cl from ZrCl2Z2 as a radical, in the gas", "Loss of Cl from ZrClₙCp₄₋ₙ as a radical, in the gas"], "method": {"program": "The DFT code, in Gaussian basis sets, with all electrons and scalar relativity (X2C).", "structures": "Shapes, conformers and spins were searched with the learned potential OrbMol-v2. The lowest few of each spin were then relaxed in PBE0-D3(BJ), which also gave the harmonic vibrations. That used x2c-TZVPPall on C and H, and the energies' basis on other atoms.", "energies": "Single points on those structures, each with a search for lower electronic states, in x2c-TZVPPall (quadruple zeta from K on) with added diffuse functions, and with no counterpoise correction. Open shells are unrestricted, and so is a singlet where that lowers it. Each species has the spin that is lowest in ωB97M-V, which is the main method. ωB97M(2) is a double hybrid. Its second-order term can fail badly for a partly filled d shell, above all in the first row.", "CCSD(T)": "On restricted Hartree–Fock orbitals, in x2c-TZVPPall, plus MP2's change on going to x2c-QZVPPall with added diffuse functions. Hf to Hg instead have cc-pwCVTZ-PP and cc-pwCVQZ-PP, with core potentials. The valence is correlated, with any shells just under it, and the rest is frozen. It isn't extrapolated to a complete basis.", "thermal_terms": "An ideal gas at 1 bar, of rigid rotors with PBE0-D3(BJ)'s unscaled harmonic vibrations. The entropy of modes under about 100 cm⁻¹ is damped by Grimme's formula. Only one conformer counts, so entropies and free energies of floppy molecules are rough. All the methods share these terms, and the spin–orbit shift.", "charges_and_bond_orders": "Intrinsic charges and spin populations come from the DFT code's own form of intrinsic atomic orbitals, and bond orders are Wiberg–Mayer indices in similar orbitals.", "spin_orbit_coupling": "Its shift is that of self-consistent two-component PBE0, in a triple-zeta basis with spin–orbit core potentials on heavy atoms. A light degenerate radical has its first-order lowering instead, and a free F, Cl or Br atom has its hydride's shift plus that lowering (an atom's from the DFT code's built-in PBE atom)."}, "check_against_measurements": "This reaction counts as unchecked, as the check had too few cases like it. On 30 measured transition metals' bond enthalpies (nearly all to F, Cl or methyl, and none of them to Zr or Hf), ωB97M-V is off by a mean of 18 kJ/mol (4.8%), and passes the marks that were set beforehand.", "check_of_the_search": "Of 139 random reactions that were searched again, with 2.5 times the effort and other random starts, 0 of 263 species and 2 of 32 saddles came out over 4 kJ/mol lower. The largest fall in a barrier was 41 kJ/mol (13%). The reaction enthalpies moved by a mean of 0.1 kJ/mol (0.04%). That leaves out 1 whose repeat hadn't ended.", "products_less_reactants": {"enthalpy_at_298_K_kJ_per_mol": {"ωB97M-V": 425.6, "PBE0-D3(BJ)": 420.7, "r²SCAN-D4": 426.3, "ωB97M(2)": 428.0, "CCSD(T)": 422.2}, "agreement": "The 5 values agree on its sign. They span 7 kJ/mol, or 2% of ωB97M-V's.", "its_parts_kJ_per_mol": {"ωB97M-V electronic energy": 433.9, "spin–orbit shift": -3.7, "PBE0-D3(BJ) zero-point energy": -7.0, "heating to 298 K": 2.4}, "PBE0-D3(BJ)_entropy_at_298_K_J_per_mol_K": 145, "ωB97M-V_Gibbs_energy_at_1_bar_kJ_per_mol": {"298 K": 382, "500 K": 353, "700 K": 324}, "D3(BJ)_dispersion's_part_of_PBE0's_value_kJ_per_mol": 14.9}, "the_broken_bond_in_PBE0-D3(BJ)": {"ligand": "Cl", "distances_Å": {"Zr–Cl": 2.417}, "bond_order": 0.85, "relaxed_force_constant_N_per_m": 170, "ligand's_intrinsic_charge_e": -0.42, "ligand's_Bader_charge_e": -0.67, "electronic_energy_to_part_the_unrelaxed_fragments_kJ_per_mol": 469, "their_relaxation_afterwards_kJ_per_mol": {"the rest": -40, "the ligand": 0}}, "ceilings_on_the_rate": {"method": "A rough ceiling, as no path was searched: the equilibrium constant, times the rate at which the two products would rejoin if every collision of hard spheres 5 Å across did so, and at most kT/h. A barrier to rejoining, a change of spin or the need to line up makes the real rate lower, perhaps by powers of ten. It's the forward rate alone, in the high-pressure limit, so a small molecule at a reactor's pressure can be far slower, and a surface far faster. The rates aren't checked against measurements, and an error of 10 kJ/mol changes one 8-fold at 300 °C. The methods share their entropies, whose error can be tenfold too, and isn't in the spread.", "200 °C": {"log10_of_the_rate_per_s": {"ωB97M-V": -29.6, "PBE0-D3(BJ)": -29.1, "r²SCAN-D4": -29.7, "ωB97M(2)": -29.9, "CCSD(T)": -29.2}, "spread_across_methods_in_powers_of_ten": 0.8, "in_ωB97M-V": {"set_by": "the products' parting", "ΔH_kJ_per_mol": 426, "log10_of_the_prefactor_of_exp(−ΔH/RT)_per_s": 17.4}}, "300 °C": {"log10_of_the_rate_per_s": {"ωB97M-V": -21.4, "PBE0-D3(BJ)": -21.0, "r²SCAN-D4": -21.5, "ωB97M(2)": -21.7, "CCSD(T)": -21.1}, "spread_across_methods_in_powers_of_ten": 0.7, "in_ωB97M-V": {"set_by": "the products' parting", "ΔH_kJ_per_mol": 426, "log10_of_the_prefactor_of_exp(−ΔH/RT)_per_s": 17.4}}, "400 °C": {"log10_of_the_rate_per_s": {"ωB97M-V": -15.7, "PBE0-D3(BJ)": -15.3, "r²SCAN-D4": -15.8, "ωB97M(2)": -15.9, "CCSD(T)": -15.5}, "spread_across_methods_in_powers_of_ten": 0.6, "in_ωB97M-V": {"set_by": "the products' parting", "ΔH_kJ_per_mol": 426, "log10_of_the_prefactor_of_exp(−ΔH/RT)_per_s": 17.3}}}, "species": [{"species": "ZrCp2Cl2", "name": "dichlorobis(cyclopentadienyl)zirconium", "formula": "C10H10Cl2Zr", "spin": "singlet", "starts_relaxed": {"by the learned potential": 32, "by DFT, until clearly higher": 1}, "in_PBE0-D3(BJ)": {"bonds_to_the_centre": [{"ligand": "Cp", "count": 2, "binds": "by 5 of its 5 possible donor atoms", "distances_Å": {"Zr–C": [2.493, 2.501, 2.518, 2.531, 2.534]}, "sum_of_those_bonds'_orders": 1.29, "ligand's_intrinsic_charge_e": -0.2}, {"ligand": "Cl", "count": 2, "distances_Å": {"Zr–Cl": 2.417}, "bond_order": 0.85, "relaxed_force_constant_N_per_m": 170, "ligand's_intrinsic_charge_e": -0.42}], "angles_degrees": {"Cl–Zr–Cl": [100], "Cl–Zr–Cp": [105, 107], "Cp–Zr–Cp": [129]}, "centre's_charge_e": {"intrinsic": 1.25, "Bader": 2.18}, "dipole_moment_D": 4.56, "highest_filled_level_eV": -6.99, "orbital_gap_eV": 5.2, "zero_point_energy_kJ_per_mol": 452.9, "entropy_at_298_K_J_per_mol_K": 470, "strongest_harmonic_infrared_bands_[cm⁻¹,km/mol]": [[285, 21], [354, 81], [362, 37], [831, 336], [1043, 28]], "atoms_Å": "Zr 0.000 0.000 0.000; C -2.323 0.314 -0.920; C -2.142 -1.066 -0.729; C -1.140 -1.504 -1.630; C -0.732 -0.391 -2.394; C -1.444 0.733 -1.945; H -2.987 0.953 -0.359; H -2.672 -1.684 -0.021; H -0.772 -2.513 -1.734; H 0.037 -0.392 -3.148; H -1.317 1.747 -2.290; C 1.544 -0.577 1.920; C 0.311 -0.244 2.502; C -0.642 -1.199 2.090; C 0.023 -2.151 1.279; C 1.369 -1.762 1.169; H 2.458 -0.009 1.996; H 0.111 0.625 3.107; H -1.684 -1.214 2.369; H -0.425 -3.021 0.825; H 2.130 -2.257 0.587; Cl 2.079 0.301 -1.195; Cl -0.395 2.260 0.760"}}, {"species": "ZrCp2Cl", "name": "chlorobis(cyclopentadienyl)zirconium", "formula": "C10H10ClZr", "spin": "doublet", "⟨S²⟩_in_ωB97M-V": 0.752, "starts_relaxed": {"by the learned potential": 32, "by DFT, until clearly higher": 1}, "in_PBE0-D3(BJ)": {"bonds_to_the_centre": [{"ligand": "Cp", "count": 2, "binds": "by 5 of its 5 possible donor atoms", "distances_Å": {"Zr–C": [2.468, 2.478, 2.494, 2.496, 2.512]}, "sum_of_those_bonds'_orders": 1.33, "ligand's_intrinsic_charge_e": -0.29}, {"ligand": "Cl", "count": 1, "distances_Å": {"Zr–Cl": 2.417}, "bond_order": 0.84, "relaxed_force_constant_N_per_m": 172, "ligand's_intrinsic_charge_e": -0.46}], "angles_degrees": {"Cl–Zr–Cp": [112], "Cp–Zr–Cp": [135]}, "centre's_charge_e": {"intrinsic": 1.04, "Bader": 1.8}, "centre's_intrinsic_spin_population": 0.95, "dipole_moment_D": 3.3, "highest_filled_level_eV": -4.68, "orbital_gap_eV": 3.18, "zero_point_energy_kJ_per_mol": 445.9, "entropy_at_298_K_J_per_mol_K": 450, "strongest_harmonic_infrared_bands_[cm⁻¹,km/mol]": [[361, 53], [798, 151], [814, 40], [822, 70], [1038, 50]], "atoms_Å": "Zr 0.000 0.000 0.000; C 1.447 1.813 -0.964; C 2.311 0.846 -0.407; C 2.109 0.844 0.992; C 1.100 1.788 1.298; C 0.705 2.393 0.080; H 1.340 2.038 -2.014; H 3.018 0.237 -0.951; H 2.634 0.231 1.707; H 0.741 2.043 2.283; H -0.071 3.134 -0.037; C -0.111 -1.727 1.796; C 0.960 -2.079 0.943; C 0.430 -2.408 -0.327; C -0.978 -2.284 -0.242; C -1.308 -1.866 1.060; H -0.033 -1.429 2.830; H 2.004 -2.097 1.213; H 0.990 -2.748 -1.184; H -1.678 -2.432 -1.049; H -2.302 -1.644 1.418; Cl -1.935 0.779 -1.222"}}, {"species": "Cl", "name": "chlorine atom", "formula": "Cl", "smiles": "[Cl]", "spin": "doublet", "⟨S²⟩_in_ωB97M-V": 0.752}], "run_times": ["search over shapes, conformers and spins, with the learned potential OrbMol-v2, 2 runs (22 to 23 atoms): 110 to 112 s each on 4 vCPUs (AMD EPYC).", "PBE0-D3(BJ) relaxations and vibrations, in the DFT code, 2 runs (22 to 23 atoms): 294 to 560 s each on 16 vCPUs (AMD EPYC).", "single points in four functionals, with PBE0's charges and bond orders, in the DFT code, 2 runs (22 to 23 atoms): 167 to 280 s each on 16 vCPUs (AMD EPYC).", "PBE0-D3(BJ) relaxations and vibrations, in the DFT code (1 atoms): 5 s on 4 vCPUs (Intel Xeon).", "single points in four functionals, with PBE0's charges and bond orders, in the DFT code (1 atoms): 7 s on 4 vCPUs (Intel Xeon).", "PBE0 single points without and with spin–orbit coupling, in the DFT code, 2 runs (22 to 23 atoms): 49 to 256 s each on 8 vCPUs (AMD EPYC).", "CCSD(T) in a triple-zeta basis, and MP2 in a quadruple-zeta one, in the DFT code, 2 runs (22 to 23 atoms): 44 to 132 s each on one H200.", "PBE0 single points without and with spin–orbit coupling, in the DFT code (2 atoms): 3 s on 4 vCPUs (AMD EPYC).", "CCSD(T) in a triple-zeta basis, and MP2 in a quadruple-zeta one, in the DFT code (1 atoms): 4 s on 4 vCPUs (AMD EPYC).", "PBE0-D3(BJ) single points of the two unrelaxed fragments, in the DFT code (22 atoms): 46 s on 8 vCPUs (AMD EPYC)."]}